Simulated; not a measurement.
{"material": "Pmmn Cu₃Ge(001) on Pm-3m TiRe(100)", "family": "joints between two conductors", "design": {"substrate": "TiRe", "film": "Cu3Ge", "fit": 1}, "method": "One abrupt interface between two stoichiometric slabs in vacuum, at 0 K, with the film strained to the substrate. Indices are on the axes of each space group's standard setting. Each crystal was relaxed beforehand in r²SCAN+rVV10 in VASP. The learned potential PET-MAD ranked its faces and endings, and with D3 chose the arrangement, and but for magnetic metals and some other magnets set the film's thinning and inner displacements and each slab's far face, which DFT holds as they are. r²SCAN+rVV10 in our DFT code (PAW, 480 eV, dipole correction) relaxed up to 6 Å on each side of the interface, and the same atoms of each slab alone, for up to three pairs of endings. The values are those of the pair with the highest work of separation less the cost of its two cuts, which is the potential's less what the bare slabs gain in DFT.", "check_against_measurements": {"summary": "The works were compared with published values for 30 pairs. The 6 pairs of solid elements, whose values rest on estimated surface energies, were 0.27 J/m² off (root mean square), but the 24 of a metal on a carbide, nitride or boride, mostly measured as liquid drops and then raised by 28% (the median by which the solid metals' calculated surface energies exceed their liquids' measured surface tensions), were 1.3 J/m² too high on average, and their differences hardly beat predicting none (1.15 against 1.26 J/m²). The work functions of 41 faces, nearly all of elements, were 0.31 eV off, and 0.11 eV too low on average. Works between other compounds, and the distance, are unchecked. About a fifth of the library was added after this comparison: most of its magnets, ordered alloys and semimetals, every crystal of over 24 atoms, and those with Pr, Nd or a noble gas.", "properties": {"work of separation": {"bar": "missed, with an error in a change of 1.18 J/m², against a bar of 0.45 and 1.44 for predicting no change", "least_change_taken_as_resolved": "1.45 J/m²"}, "contact potential": {"bar": "missed, with an error in a change of 0.41 eV, against a bar of 0.30 and 0.82 for predicting no change", "least_change_taken_as_resolved": "0.45 eV"}}}, "warnings": ["Nothing tests how far the two crystals would react in time, or whether this interface could be grown. Other faces, endings or oxygen contents can give very different values."], "caution": "Some of these results are doubtful; see the notes after them.", "substrate": {"formula": "TiRe", "space_group": "Pm-3m", "lattice_lengths_A": [3.097, 3.097, 3.097], "face": "(100)", "cells_in_the_ending": 1, "outer_planes_before_relaxing": "Re, Ti at 1.5 Å", "on_the_relaxed_bare_face": "each element's outermost atom lies at a depth of 0.0 Å for Re and 1.4 Å for Ti", "bare_work_function_eV": 4.76}, "film": {"formula": "Cu3Ge", "space_group": "Pmmn", "lattice_lengths_A": [4.158, 5.218, 4.519], "face": "(001)", "cells_in_the_ending": 1, "outer_planes_before_relaxing": "Cu₂, CuGe at 0.8 Å, CuGe at 2.3 Å", "on_the_relaxed_bare_face": "each element's outermost atom lies at a depth of 0.0 Å for Cu and 0.3 Å for Ge", "note": "The lattice lengths are the unstrained crystal's, and the bare levels the strained film's.", "bare_work_function_eV": 4.64}, "fit": "3 cells of Cu₃Ge(001) on 7 of TiRe(100), with [1-10] along [012], in 67.1 Å² and 128 atoms; the film is strained by +4.1% and −0.9% in the plane and −1.3% along its normal", "values": {"work_of_separation_J_per_m2": 4.12, "shortest_distance_across_A": 2.47, "contact_potential_eV": -0.12}, "standard_errors": {"work_of_separation_J_per_m2": 0.04, "contact_potential_eV": 0.03, "shortest_distance_across_A": 0.02}, "definitions": {"work_of_separation_J_per_m2": "The energy to part the interface into two relaxed slabs, with the film still strained.", "shortest_distance_across_A": "The shortest distance between an atom of the substrate and one of the film.", "contact_potential_eV": "The film's work function less the substrate's, on the bare faces that join.", "standard_errors": "Rough allowances for tied endings, a field in a slab, charge in r²SCAN's bands or a semimetal's gap on the k-mesh. They aren't statistical, and leave out the method's own error."}, "search": ["the learned potential PET-MAD, with D3's dispersion, relaxed 32 placings of 4 pairs of endings, and has a work of separation of 4.39 J/m² for this one", "TiRe ends, before relaxing and in one cell of its face, in Re, Ti at 1.5 Å", "Cu₃Ge ends, before relaxing and in one cell of its face, in Cu₂, CuGe at 0.8 Å, CuGe at 2.3 Å"], "other_endings": ["in the same DFT with Cu₃Ge ending in CuGe, Cu₂ at 0.8 Å, Cu₂ at 2.3 Å, CuGe at 3.0 Å, which ranks 0.02 J/m² behind: contact potential −0.06 eV and work of separation 4.03 J/m², with a bare work function of 4.70 eV for Cu₃Ge and Ge–Re nearest across (its joined cell's furthest atom, of Cu, moved 1.35 Å; less sure, for a rearranged joined cell)", "in the same DFT with TiRe ending in Ti, Re at 1.5 Å, which ranks 1.28 J/m² behind: contact potential +1.17 eV and work of separation 3.13 J/m², with a bare work function of 3.48 eV for TiRe and Cu–Ti nearest across (its joined cell's furthest atom, of Cu, moved 1.82 Å; less sure, for a rearranged joined cell and the start of a reaction or of mixing)", "another pair of endings ties with the first, in this ranking or in the potential's alone, so its values could have come first"], "bonding": "shortest distance across 2.47 Å (Cu–Re, the film's atom first); contacts within 1.17 times their covalent radii and 0.7 Å of both atoms' shortest: Cu–Re 40.2 per nm² at 2.47–3.11 Å, Ge–Re 8.9 per nm² at 2.50–2.75 Å, Ge–Ti 1.5 per nm² at 2.70 Å, Cu–Ti 6.0 per nm² at 2.78–3.18 Å", "structure": {"cell_A": [[3.097, 6.194, 0.0], [-9.291, 3.097, 0.0], [0.0, 0.0, 38.4]], "symbols": "Ti Re Ti Re Ti Re Ti Re Ti Re Ti Re Ti Re Ti Re Ti Re Ti Re Ti Re Ti Re Ti Re Ti Re Ti Re Ti Re Ti Re Ti Re Ti Re Ti Re Ti Re Ti Re Ti Re Ti Re Ti Re Ti Re Ti Re Ti Re Cu Cu Ge Cu Cu Ge Cu Cu Cu Cu Ge Cu Cu Ge Cu Cu Cu Cu Ge Cu Cu Ge Cu Cu Cu Cu Ge Cu Cu Ge Cu Cu Cu Cu Ge Cu Cu Ge Cu Cu Cu Cu Ge Cu Cu Ge Cu Cu Cu Cu Ge Cu Cu Ge Cu Cu Cu Cu Ge Cu Cu Ge Cu Cu Cu Cu Ge Cu Cu Ge Cu Cu", "substrate_atoms": 56, "positions_from_the_learned_potential_A": [[-6.19, 3.1, 7.18], [-4.65, 4.65, 8.54], [-6.19, 3.1, 10.18], [-4.64, 4.65, 11.71], [-6.2, 3.11, 13.24], [-4.66, 4.62, 14.77], [-6.17, 3.16, 16.31], [-4.33, 5.14, 17.93], [-6.19, 6.19, 7.18], [-4.65, 7.74, 8.54], [-6.19, 6.2, 10.18], [-4.64, 7.74, 11.71], [-6.21, 6.21, 13.24], [-4.67, 7.83, 14.77], [-6.12, 6.26, 16.26], [-4.38, 7.76, 17.97], [-3.09, 3.1, 7.18], [-1.55, 4.65, 8.54], [-3.09, 3.1, 10.18], [-1.55, 4.65, 11.71], [-3.09, 3.07, 13.26], [-1.52, 4.58, 14.79], [-3.13, 3.03, 16.38], [-1.89, 4.63, 18.06], [-3.09, 6.19, 7.18], [-1.55, 7.74, 8.54], [-3.09, 6.2, 10.18], [-4.64, 1.55, 11.71], [-3.09, 6.19, 13.19], [-4.62, 1.55, 14.81], [-3.1, 6.18, 16.02], [-1.94, 7.27, 17.86], [-9.29, 3.1, 7.18], [-7.74, 4.65, 8.54], [-9.29, 3.1, 10.18], [-7.74, 4.65, 11.71], [-0.01, 0.02, 13.28], [-7.75, 4.67, 14.86], [-9.27, 3.12, 16.45], [-7.67, 4.94, 17.93], [0.0, 3.1, 7.18], [1.55, 4.65, 8.54], [0.0, 3.1, 10.18], [1.55, 4.65, 11.71], [0.0, 3.09, 13.28], [1.55, 4.65, 14.86], [-0.05, 3.1, 16.4], [1.69, 4.42, 18.04], [0.0, 6.19, 7.18], [-1.55, 1.55, 8.54], [0.0, 6.2, 10.18], [-1.55, 1.55, 11.71], [0.02, 6.18, 13.27], [-1.55, 1.52, 14.87], [0.02, 6.11, 16.42], [-1.56, 1.52, 17.88], [-6.95, 3.86, 31.22], [-7.44, 6.44, 31.22], [-5.13, 5.66, 30.9], [-4.61, 3.09, 30.74], [-7.2, 5.15, 29.1], [-6.67, 2.57, 29.11], [-4.87, 4.39, 28.51], [-5.39, 6.94, 28.51], [-6.94, 3.85, 26.97], [-7.45, 6.45, 26.98], [-5.13, 5.66, 26.32], [-4.61, 3.08, 26.28], [-7.19, 5.15, 24.82], [-6.67, 2.57, 24.77], [-4.84, 4.34, 24.01], [-5.39, 6.89, 24.11], [-6.92, 3.72, 22.65], [-7.43, 6.35, 22.62], [-5.11, 5.64, 21.89], [-4.67, 3.08, 21.59], [-7.37, 4.82, 20.52], [-5.85, 3.46, 18.99], [-5.75, 6.56, 19.75], [-3.97, 8.47, 20.51], [1.31, 5.92, 31.22], [-2.28, 2.31, 31.22], [0.03, 1.54, 30.9], [-5.64, 8.25, 30.74], [-2.03, 1.02, 29.1], [1.58, 4.63, 29.11], [-9.0, 3.36, 28.51], [-0.23, 2.81, 28.51], [1.32, 5.91, 26.97], [-2.28, 2.32, 26.98], [0.04, 1.54, 26.32], [-5.64, 8.25, 26.28], [-2.03, 1.02, 24.82], [1.58, 4.63, 24.77], [-9.01, 3.32, 24.15], [-0.22, 2.84, 24.13], [1.25, 6.03, 22.62], [-2.33, 2.43, 22.64], [0.05, 1.51, 22.05], [-5.77, 8.2, 22.0], [-1.8, 1.34, 20.51], [1.55, 4.72, 20.55], [-9.15, 3.22, 19.34], [-0.11, 3.04, 19.51], [-2.82, 4.89, 31.22], [-3.31, 7.47, 31.22], [-1.0, 6.7, 30.9], [-0.48, 4.12, 30.74], [-3.07, 6.18, 29.1], [-2.55, 3.6, 29.11], [-0.74, 5.42, 28.51], [-4.36, 1.78, 28.51], [-2.81, 4.88, 26.97], [-3.32, 7.48, 26.98], [-1.0, 6.7, 26.32], [-0.48, 4.12, 26.28], [-3.06, 6.18, 24.82], [-2.54, 3.6, 24.77], [-0.75, 5.47, 24.08], [-4.37, 1.81, 24.01], [-2.8, 4.97, 22.58], [-3.3, 7.42, 22.59], [-1.0, 6.8, 21.74], [-0.39, 4.16, 21.97], [-3.08, 6.21, 20.13], [-2.24, 3.9, 20.5], [-0.11, 6.07, 19.28], [-3.57, 2.61, 19.12]], "relaxed_positions_A": [[-6.19, 3.1, 7.18], [-4.65, 4.65, 8.54], [-6.19, 3.1, 10.18], [-4.64, 4.65, 11.71], [-6.19, 3.12, 13.26], [-4.66, 4.62, 14.79], [-6.18, 3.16, 16.32], [-4.37, 5.12, 17.96], [-6.19, 6.19, 7.18], [-4.65, 7.74, 8.54], [-6.19, 6.2, 10.18], [-4.64, 7.74, 11.71], [-6.2, 6.22, 13.25], [-4.64, 7.81, 14.79], [-6.13, 6.27, 16.25], [-4.45, 7.74, 17.96], [-3.09, 3.1, 7.18], [-1.55, 4.65, 8.54], [-3.09, 3.1, 10.18], [-1.55, 4.65, 11.71], [-3.1, 3.07, 13.27], [-1.54, 4.59, 14.81], [-3.14, 3.01, 16.39], [-1.89, 4.61, 18.09], [-3.09, 6.19, 7.18], [-1.55, 7.74, 8.54], [-3.09, 6.2, 10.18], [-4.64, 1.55, 11.71], [-3.09, 6.19, 13.21], [-4.64, 1.53, 14.83], [-3.11, 6.16, 16.07], [-1.97, 7.22, 17.93], [-9.29, 3.1, 7.18], [-7.74, 4.65, 8.54], [-9.29, 3.1, 10.18], [-7.74, 4.65, 11.71], [-0.01, 0.02, 13.29], [-7.75, 4.68, 14.87], [-9.26, 3.15, 16.44], [-7.69, 5.01, 17.97], [0.0, 3.1, 7.18], [1.55, 4.65, 8.54], [0.0, 3.1, 10.18], [1.55, 4.65, 11.71], [-0.0, 3.09, 13.29], [1.55, 4.67, 14.87], [-0.06, 3.12, 16.4], [1.74, 4.42, 18.05], [0.0, 6.19, 7.18], [-1.55, 1.55, 8.54], [0.0, 6.2, 10.18], [-1.55, 1.55, 11.71], [0.01, 6.18, 13.29], [-1.56, 1.52, 14.87], [0.02, 6.13, 16.45], [-1.5, 1.55, 17.93], [-6.95, 3.84, 31.33], [-7.44, 6.42, 31.33], [-5.13, 5.65, 31.0], [-4.61, 3.07, 30.84], [-7.2, 5.13, 29.2], [-6.68, 2.55, 29.22], [-4.87, 4.38, 28.62], [-5.4, 6.92, 28.62], [-6.94, 3.84, 27.08], [-7.45, 6.43, 27.08], [-5.13, 5.65, 26.43], [-4.61, 3.07, 26.38], [-7.19, 5.13, 24.92], [-6.68, 2.55, 24.87], [-4.84, 4.34, 24.11], [-5.39, 6.89, 24.17], [-6.92, 3.7, 22.71], [-7.42, 6.33, 22.67], [-5.13, 5.59, 21.95], [-4.69, 3.03, 21.69], [-7.32, 4.74, 20.55], [-5.89, 3.42, 19.0], [-5.74, 6.57, 19.82], [-3.96, 8.4, 20.55], [1.31, 5.91, 31.33], [-2.28, 2.29, 31.33], [0.03, 1.52, 31.0], [-5.64, 8.23, 30.84], [-2.04, 1.0, 29.2], [1.58, 4.62, 29.22], [-9.0, 3.35, 28.62], [-0.23, 2.79, 28.62], [1.32, 5.9, 27.08], [-2.29, 2.3, 27.08], [0.03, 1.52, 26.43], [-5.64, 8.23, 26.38], [-2.03, 1.0, 24.92], [1.58, 4.62, 24.87], [-9.0, 3.31, 24.22], [-0.22, 2.83, 24.22], [1.27, 6.02, 22.71], [-2.33, 2.39, 22.73], [0.07, 1.52, 22.09], [-5.76, 8.2, 22.07], [-1.8, 1.32, 20.55], [1.55, 4.76, 20.58], [-9.12, 3.2, 19.38], [-0.09, 3.08, 19.58], [-2.82, 4.88, 31.33], [-3.31, 7.45, 31.33], [-1.0, 6.68, 31.0], [-0.48, 4.1, 30.84], [-3.07, 6.16, 29.2], [-2.55, 3.59, 29.22], [-0.74, 5.41, 28.62], [-4.36, 1.76, 28.62], [-2.81, 4.87, 27.08], [-3.32, 7.46, 27.08], [-1.0, 6.68, 26.43], [-0.48, 4.1, 26.38], [-3.06, 6.17, 24.92], [-2.55, 3.59, 24.87], [-0.75, 5.46, 24.16], [-4.38, 1.8, 24.1], [-2.81, 4.93, 22.64], [-3.31, 7.39, 22.66], [-1.0, 6.76, 21.82], [-0.38, 4.15, 22.06], [-3.12, 6.13, 20.17], [-2.24, 3.85, 20.54], [-0.07, 6.06, 19.24], [-3.58, 2.6, 19.11]], "largest_force_eV_per_A": 0.061}, "notes_on_the_results": {"warnings": ["The joined cell has rearranged, moving an atom of Cu in Cu₃Ge by 2.4 Å, and another search could end elsewhere."]}, "run_times": ["structure search with the learned potential PET-MAD and D3 (128 atoms): 273 s on 16 vCPUs (AMD EPYC).", "r²SCAN+rVV10 relaxation of a slab in our DFT code, 7 runs (56 to 128 atoms): 48 to 982 s each on 16 vCPUs (AMD EPYC, Intel Xeon).", "r²SCAN+rVV10 single point of a slab in our DFT code, 3 runs (128 atoms): 210 to 431 s each on 60 vCPUs (AMD EPYC, Intel Xeon).", "r²SCAN+rVV10 single point of a slab in our DFT code, 4 runs (56 to 72 atoms): 71 to 158 s each on 16 vCPUs (AMD EPYC)."]}